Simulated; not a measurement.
{"formula": "TiMnCoGa", "space_group": "Pmmm", "property": "Bader charges", "method": {"name": "r²SCAN, with Bader's analysis of the density", "program": "our DFT code", "known_error": "In our tests on over 100 crystals, our DFT code's and VASP's mean charges of an element differed by 0.01 e in the median, and by about 0.3 e at most, in perchlorates, where our DFT code's match a calculation with all the electrons."}, "notes": ["A Bader charge is not an oxidation state: in a salt it's usually smaller, and in an alloy it also counts how the atoms share the space.", "Our own script averages the atoms' charges, and gives any maximum of the density on a bond between two like atoms of a non-metal or metalloid to those atoms.", "Electrons between the atoms, as in an electride, count as an atom's unless the density has a maximum there.", "The remaining notes are on the crystal's structure and ground state.", "r²SCAN puts the magnetic metals Cr, Fe and Co too low in energy beside many of their compounds, so one that has been made can seem unstable, most of all where that element is among its competing phases.", "r²SCAN can give a metal moments that are too large, or that the real one lacks, and can choose the wrong order."], "values": {"mean_charges_e": {"Ti": 1.25, "Mn": -0.13, "Co": -0.68, "Ga": -0.44}, "mean_basin_volumes_Å3": {"Ti": 9.9, "Mn": 13.3, "Co": 14.4, "Ga": 14.9}}, "structure": {"cell": {"a": 3.28, "b": 4.035, "c": 3.966}, "sites": [["Ti", "1a", 0, 0, 0], ["Mn", "1f", 0.5, 0.5, 0], ["Co", "1d", 0.5, 0, 0.5], ["Ga", "1g", 0, 0.5, 0.5]], "relaxed_in": "r²SCAN", "starting_structure": "a calculated one from the Alexandria database"}, "ground_state": {"method": "r²SCAN", "program": "our DFT code", "energy_above_hull_meV_per_atom": 114, "magnetic_order": "antiferromagnetic"}, "run_times": {"this_property": ["Our DFT code, r²SCAN single point with Bader charges (8 atoms, 810 k-points, spin-polarised): 27 s on 16 vCPUs (Intel Xeon)."]}}